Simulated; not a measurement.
{"formula": "ZnSnSb2", "space_group": "I-42d", "property": "vacancy", "of": {"defect": "Zn vacancy", "charge": 0}, "method": {"name": "r²SCAN+rVV10 supercell, relaxed in a fixed cell", "program": "dft", "known_error": "In 25 pure metals the vacancy's energy was 0.3 eV from the measured one on average and up to 1.1 eV off, and five vacancies other than O's in compounds with a gap were 0.2 to 1.1 eV too low; no alloy or metallic compound was checked, and of magnetic compounds only two oxides, whose O vacancies were 0.3 and 0.9 eV too high."}, "notes": ["It is in a supercell of 64 atoms that repeats every 12.6 Å.", "In the compound the chemical potential of Zn is at most its element's, and wherever it is lower, the vacancy costs less by as much.", "This functional tends to spread holes that may really be localised, with a distortion and a deep level, and no starting structure was made to localise a single one.", "Only the neutral defect was calculated, though in a crystal with a gap a charged one may cost less.", "The values leave out spin–orbit coupling.", "The remaining notes are on the crystal's structure and ground state.", "With spin–orbit coupling a gap in r²SCAN+rVV10 is usually too narrow, so it needn't be nearer the real one than the gap without."], "caution": "Some of these results are doubtful; see the notes after them.", "values": {"formation_energy_with_its_atom_put_in_its_element_eV": 1.22, "the_same_with_no_atom_moved_eV": 1.81, "element_as": "hcp Zn (space group P6_3/mmc)", "change_of_net_moment_muB": 0.0}, "structure": {"cell": {"a": 6.277, "c": 12.607}, "sites": [["Zn", "4a", 0, 0, 0], ["Sn", "4b", 0, 0, 0.5], ["Sb", "8d", 0.2234, 0.25, 0.125]], "relaxed_in": "r²SCAN+rVV10", "starting_structure": "a calculated one from the Materials Project"}, "ground_state": {"method": "r²SCAN+rVV10", "program": "dft", "energy_above_hull_meV_per_atom": 0, "magnetic_order": "none"}, "notes_on_the_results": {"notes": ["Relaxing moves the nearest atoms: 4 Sb by 0.32 Å inwards.", "The crystal's gap in r²SCAN+rVV10 is 0.25 eV, and the vacancy leaves 2.0 holes in the valence band or near it. Electrons or holes crowd the band of so small a cell, and an estimate of that, 0.29 eV, has been taken off the energy. Even so, the vacancy's energy can lie 0.5 eV from a lone one's.", "A learned potential (PET-OMat) gave DFT its first guess, and found no other low minimum by pushing the atoms around this vacancy. From the undistorted crystal, DFT reached the same energy. Two further starting structures for DFT had a new bond between two of the vacancy's anions. Those gave no clearly lower form.", "The remaining notes are on the crystal's structure and ground state.", "In r²SCAN+rVV10, a gap as narrow as this crystal's is often half the real one, or less."]}, "run_times": {"this_property": ["The learned potential PET-OMat, relaxations of a supercell with a vacancy (63 atoms, 1 defect position): 44 s on 16 vCPUs (AMD EPYC).", "r²SCAN+rVV10 relaxation in a fixed cell, 5 runs (9 k-points): from 38 s (64 atoms, 4 steps) to 2.3 min (63 atoms, 7 steps) on 16 vCPUs (AMD EPYC), summing to 6.6 min.", "r²SCAN+rVV10 single point, 10 runs (63 atoms): from 29 s (9 k-points) to 2.2 min (9 k-points, spin-polarised) on 16 vCPUs (AMD EPYC), summing to 13 min.", "r²SCAN+rVV10 single point (8 atoms, 72 k-points): 11 s on 4 vCPUs (AMD EPYC).", "Together these used 5.4 vCPU-hours.", "Its runs, timed or not, include those on the perfect crystal, but not any shared ones behind its element's energy."]}}